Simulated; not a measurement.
{"formula": "BaSrMn2O6", "space_group": "P6_3/mmc", "property": "surface energy and band edges", "of": {"face": "(1 0 -1 2)", "termination": "half a plane of O, with Mn at 0.19 Å beneath it as cut"}, "method": {"name": "r²SCAN+U (U = 1.7 eV on Mn) on a slab, with HSE06 for the band edges that are marked so", "program": "dft", "known_error": "Magnets with a gap are untested, and on ten faces of other crystals ionisation energies were on average 0.8 eV too low in r²SCAN and 0.4 eV off in HSE06, and up to 1.7 and 1.1 too low. No slab in those tests had a U."}, "notes": ["The slab was started in the crystal's magnetic order, and no other was tried at the face.", "The band edges are the crystal's own, and leave out the face's states in the gap.", "The moments are sizes, for each element's outermost atoms, however deep those lie. Each is within a sphere whose radius is about 0.4 of its atom's shortest bond, so a change in that bond at the face changes the value by that alone.", "The cut leaves half of one plane on each side, and a face that ends in a whole plane can have very different values.", "The cut breaks 13.5 Ba–O (2.78 to 2.89 Å), 13.5 Sr–O (2.79 Å) and 8.1 Mn–O (1.90 Å) bonds per nm², for the two new faces together.", "With a U, the d or f electrons at a face may have several states, and no other was sought.", "The slab is bare and stoichiometric. A learned potential (PET-OMat) chose its cut and starting positions, from which r²SCAN+U relaxed it, with its middle held. A reconstruction may have been missed.", "The remaining notes are on the crystal's structure and ground state.", "In our tests on oxides, the gap in r²SCAN with a U missed measured ones by 0.5 eV on average, and was about as often too wide as too narrow.", "r²SCAN+U can choose the wrong magnetic order, or give one to a crystal that really has none."], "caution": "Some of these results are doubtful; see the notes after them.", "values": {"surface_energy_J_per_m2": 1.27, "ionisation_energy_eV": 6.17, "electron_affinity_eV": 3.9, "ionisation_energy_hse06_eV": 6.94, "electron_affinity_hse06_eV": 3.5, "gap_at_face_eV": 1.51, "filled_surface_states_above_valence_top_eV": 0.4, "empty_surface_states_below_conduction_bottom_eV": 0.36, "tensile_surface_stress_averaged_over_directions_N_per_m": 0.5, "outer_atoms_move_out_from_slab_middle_A": {"O": {"least": -0.25, "greatest": 0.5}}, "moment_within_spheres_of_topmost_atoms_μB": {"Mn": 2.28}, "their_moment_within_spheres_in_the_crystal_μB": {"Mn": 2.54}}, "structure": {"cell": {"a": 5.566, "c": 9.108}, "sites": [["Ba", "2a", 0, 0, 0], ["Sr", "2c", "1/3", "2/3", 0.25], ["Mn", "4f", "1/3", "2/3", 0.6122], ["O", "6g", 0.5, 0, 0], ["O", "6h", 0.8146, 0.6292, 0.25]], "relaxed_in": "r²SCAN+U (U = 1.7 eV on Mn)", "starting_structure": "a calculated one from the Materials Project", "slab": {"atoms": 120, "thickness_A": 19.9, "surface_cell": {"a": 5.57, "b": 13.26, "gamma": 90.0}}}, "ground_state": {"method": "r²SCAN+U", "program": "dft", "energy_above_hull_meV_per_atom": 2, "magnetic_order": "antiferromagnetic"}, "notes_on_the_results": {"notes": ["Relaxing moves O atoms by up to 1.5 Å, so the values are of a face that has rearranged, and may no longer end as it was cut."]}, "run_times": {"this_property": ["The learned potential PET-OMat, first guess at the structure, which DFT may not use (20 atoms): 10 s on 4 vCPUs (AMD EPYC).", "The learned potential PET-OMat, screening and relaxations of candidate slabs, 4 runs: from 88 s (at most 96 atoms, 1 face) to 8.0 min (at most 200 atoms, 7 faces) on 16 vCPUs, summing to 16 min.", "r²SCAN+U relaxation in a fixed cell (60 atoms, 6 k-points, spin-polarised, cell with vacuum, 6 steps): 3.7 min on 4 vCPUs (Intel Xeon Platinum 8488C).", "r²SCAN+U relaxation in a fixed cell, 4 runs (6 k-points, spin-polarised, cell with vacuum): from 54 s (60 atoms, 6 steps) to 4.8 min (120 atoms, 8 steps) on 16 vCPUs (AMD EPYC), summing to 11 min.", "r²SCAN+U relaxation in a fixed cell (80 atoms, 6 k-points, spin-polarised, cell with vacuum, 7 steps): 9 s on one H100 GPU.", "r²SCAN+U single point, 4 runs (spin-polarised): from 44 s (20 atoms, 64 k-points) to 3.1 min (60 atoms, 12 k-points, cell with vacuum) on 4 vCPUs (Intel Xeon), summing to 6.3 min.", "r²SCAN+U single point, 8 runs (spin-polarised, cell with vacuum): from 30 s (60 atoms, 6 k-points) to 3.8 min (120 atoms, 8 k-points) on 16 vCPUs (AMD EPYC), summing to 12 min.", "r²SCAN+U single point (80 atoms, 8 k-points, spin-polarised, cell with vacuum): 6 s on one H100 GPU.", "r²SCAN+U single point with band energies, 3 runs (spin-polarised, cell with vacuum): from 7.0 min (120 atoms, 8 k-points, bands at 22 k-points) to 8.1 min (100 atoms, 12 k-points, bands at 18 k-points) on 16 vCPUs, summing to 22 min.", "r²SCAN+U single point with band energies (20 atoms, 48 k-points, bands at 1 k-point, spin-polarised): 26 s on 4 vCPUs (Intel Xeon).", "HSE06 single point with band energies (20 atoms, 48 k-points, bands at 2 k-points, spin-polarised): 71 s on 16 vCPUs (AMD EPYC).", "HSE06 single point, 3 runs (spin-polarised, cell with vacuum): from 3.7 min (80 atoms, 3 k-points) to 5.0 min (60 atoms, 6 k-points) on 16 vCPUs (AMD EPYC), summing to 13 min.", "Together these used 21 vCPU-hours and 15 s of an H100.", "These runs were for 3 cuts of its faces together."]}}